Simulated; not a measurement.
{"formula": "Zr2Co3Cu4", "space_group": "Fmmm", "property": "electric field gradients and quadrupole couplings", "method": {"name": "r²SCAN", "program": "dft", "known_error": "In our tests on 74 crystals, none a known magnet or with a U, 83 quadrupole couplings lay typically 10% from the measured ones, but small ones can be far off, and in four salts with nearly degenerate d orbitals Fe's Mössbauer splittings were mostly 1.6 to 3 times too large."}, "notes": ["The gradients are for atoms at rest. Vzz is the tensor's principal value of largest size. A coupling is the size of eQVzz/h, for the isotope's tabulated quadrupole moment Q (Stone, IAEA, INDC(NDS)-0833, 2021). A site's number counts its element's sites in the structure's order.", "The gradients are those of the magnetic state, whose order, uneven filling of the orbitals or slight distortion can give a site a gradient or an asymmetry that the structure's symmetry forbids. Where it makes a site's atoms differ, the largest is given. An NQR line leaves out the hyperfine field of that order, which would split it.", "The remaining notes are on the crystal's structure and ground state.", "r²SCAN can give a metal moments that are too large, or that the real one lacks, and can choose the wrong order."], "caution": "Some of these results are doubtful; see the notes after them.", "values": {"sites": {"Zr": {"Vzz_1e21_V_per_m2": 1.39, "asymmetry": 0.22, "isotope": "91Zr", "quadrupole_coupling_size_MHz": 5.93, "highest_NQR_line_MHz": 1.76}, "Co1": {"Vzz_1e21_V_per_m2": 3.24, "asymmetry": 0.25, "isotope": "59Co", "quadrupole_coupling_size_MHz": 32.9, "highest_NQR_line_MHz": 7.0}, "Co2": {"Vzz_1e21_V_per_m2": -1.29, "asymmetry": 0.59, "isotope": "59Co", "quadrupole_coupling_size_MHz": 13.1, "highest_NQR_line_MHz": 2.7}, "Cu": {"Vzz_1e21_V_per_m2": -3.23, "asymmetry": 0.76, "Vzz_axis": "at 29° to its shortest bond (to Cu)", "isotope": "63Cu", "quadrupole_coupling_size_MHz": 17.2, "highest_NQR_line_MHz": 9.37}}}, "structure": {"cell": {"a": 4.674, "b": 8.236, "c": 12.566}, "sites": [["Zr", "8i", 0, 0, 0.3741], ["Co", "4a", 0, 0, 0], ["Co", "8e", 0.25, 0.25, 0], ["Cu", "16m", 0, 0.1627, 0.1739]], "relaxed_in": "r²SCAN", "starting_structure": "a guess, made by putting other elements into another crystal's structure, and relaxing or resizing it with learned potentials"}, "ground_state": {"method": "r²SCAN", "program": "dft", "energy_above_hull_meV_per_atom": 0, "magnetic_order": "ferromagnetic"}, "notes_on_the_results": {"notes": ["By Löwdin's projections, Cu's d orbitals hold 9.70 electrons, and dxy + dx²−y² − (dxz + dyz)/2 − dz² is 0.00, with z along the axis of Vzz. These counts move charge from anions to cations, so they compare only between sites with like neighbours, and to about 0.03 electron. A positive imbalance makes Vzz more positive, but uneven p orbitals, which aren't counted, often outweigh it.", "At Zr, Co1 and Co2, a coarser mesh of k-points may change the gradient by up to a quarter, or by 0.04 × 10²¹ V/m² where it is small."]}, "run_times": {"this_property": ["r²SCAN single point with electric field gradients, 2 runs (9 atoms, spin-polarised): 63 s (1,500 k-points) and 2.0 min (3,600 k-points) on 16 vCPUs (AMD EPYC).", "r²SCAN single point (9 atoms, 768 k-points, spin-polarised): 57 s on 16 vCPUs (AMD EPYC).", "Together these used 65 vCPU-minutes."]}}